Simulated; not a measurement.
{"fragment": "CO2", "formula": "CO2", "covered_by": "CO*, 12 in the cell, or 11.2 a nm²", "face": "RuAl(100)", "about": "Part of a network of reactions for the thermal atomic layer deposition of RuAl on itself. The slab was cut from the crystal at rev-vdW-DF2's lattice (a = 2.993 Å), and is 8.8 Å thick, with its lowest 57% of atoms held and Al outermost. In rev-vdW-DF2 it had the lowest surface energy of 8 endings of 5 low-index faces that aren't polar, each in its smallest cell, at chemical potentials midway between those of the film's equilibria with its two neighbouring solids. In rev-vdW-DF2's tests of this slab with Cl, CO and an adatom, a finer k-mesh than the energies' moved an energy of adsorption by up to 0.02 eV (0.9%), a wider cell (where the site was the same) by 0.02 eV (0.9%), and more held layers by 0.02 eV (1.2%), where the percentages are of those energies' mean size.", "method": "Plane-wave PAW DFT in our DFT code. rev-vdW-DF2 made the structures and vibrations, from starts that learned potentials proposed, and r²SCAN+rVV10, optB88-vdW and RPBE are single points on those structures. optB88-vdW is close kin to rev-vdW-DF2, so their agreement shows little. RPBE has no dispersion, so it binds large fragments too weakly, to the slab and to each other. A star marks what is adsorbed. Energies are electronic, with no zero-point energy unless they say so. PET-MAD ran with D3 dispersion. The slab is Al48Ru36, with its lowest 48 atoms held, in a cell of 1.07 nm² by 27.5 Å, with a dipole correction. Its k-mesh is 2×2 shifted for structures and 3×3 for energies, which are extrapolated from a Gaussian smearing of 0.2 eV. Each energy had a search for lower electronic states. rev-vdW-DF2's also tested for a magnet, and the other methods have spin only where it found one. In a bond or a structure the slab's atoms are marked (s) and the layer's (l), and z is from the slab's highest atom under the layer alone. Atoms count as bonded within 1.22 times the sum of their covalent radii plus 0.1 Å, and hollows of different stacking aren't told apart. Wavenumbers are with the slab held still, so by the reduced mass the stretch of a bond to one of its atoms is too low, by up to about half where that atom is much the lighter. The layer is held still too, so the stretch of a heavy atom's bond to one of its light atoms can be several times too low. The layer's copies are spectators, and whatever the equation names is added to them. Every structure has that same count, which stay whole on the slab but are arranged anew, and its energy is taken against the layer alone, as its own search arranged it, which needn't be the lowest way. What is added can squeeze the spectators into the rest of a small cell, which can cost more than on a wide face at this coverage. Only a metal atom that is added, bare or in a complex, may bond to spectators, and not if one of its ligands is their like. Any other bond to one counts as another species, and so as another step. Whether such a layer would form, or last at a process's temperature, isn't tested here.", "the_layer_alone_in_rev-vdW-DF2": {"copies_by_their_bonds": {"C to 1 Al": 12}}, "known_errors": ["Against 9 binding energies of H, O and small molecules on Ru, Rh and Ir, derived from measurements, the mean absolute error was 0.33 eV (29% of the mean size) in rev-vdW-DF2, 0.49 (43%) in r²SCAN+rVV10, 0.33 (29%) in optB88-vdW and 0.29 (25%) in RPBE. In rev-vdW-DF2, all of them were too strong. RPBE's error is mostly that of NH₃ and two alkanes, which it binds too weakly or not at all. In rev-vdW-DF2, 7 differences between them of over 0.2 eV (0.61 on average) were 25% off, and 100% had the right sign. So rev-vdW-DF2 missed our pass mark (0.2 eV and 25%, with differences under 50% off and 85% right in sign). Trends between faces are barely tested. No measured case had a halogen, a precursor or a large ligand, or was on Mo or a compound.", "That check is of clean faces. Among spectators only two values were checked, water's binding among O on Ru and CO's barrier to burning among O on Rh (with 0.44 of a layer, against the measured 0.5), and the mean absolute error was 0.18 eV (20% of the mean size) in rev-vdW-DF2, 0.33 (37%) in r²SCAN+rVV10, 0.18 (21%) in optB88-vdW and 0.27 (30%) in RPBE. These are too few for a pass.", "A lower arrangement may exist. A fragment that is no step's reactant has seldom had such a start.", "Of 161 random states and tops on covered faces, a search twice as long from another seed found one lower by over 0.1 eV for 29 (18%), by 1.12 eV at most, and only a higher one for 25. It found one for 1 of the 2 that had none.", "In 14 random cases with no spin in the narrower cells, VASP's r²SCAN+rVV10 gave the saddles' heights over their two ends within 0.008 eV of this program's on average (1.0% of their mean size), and 0.04 eV at worst."], "search": "The learned potential PET-MAD relaxed 68 starts, and then 32 changes to the lowest. One more had DFT's state on the clean face, held while the spectators settled. Some were set aside, as two spectators came within bonding distance (28 starts); it bonded to a spectator (3 starts); a spectator rose out of contact with the slab (1 start). Another learned potential relaxed the lowest again. DFT relaxed 6 of the proposed structures.", "reaction": "CO2(g) → CO2*", "its_energy_eV": {"covered": {"rev-vdW-DF2": -0.12, "r²SCAN+rVV10": -0.14, "optB88-vdW": -0.18, "RPBE": 0.03, "range": "0.21 eV, 179% of their mean size (0.06 eV without RPBE)", "signs": "too near zero to tell"}, "clean": {"rev-vdW-DF2": -1.67, "r²SCAN+rVV10": -1.78, "optB88-vdW": -1.69, "RPBE": -0.9}}, "rise_from_the_clean_face_eV": {"rev-vdW-DF2": 1.55, "r²SCAN+rVV10": 1.64, "optB88-vdW": 1.51, "RPBE": 0.93, "range": "0.71 eV, 50% of their mean size (0.13 eV without RPBE)", "signs": "agree"}, "in_rev-vdW-DF2": {"bonded": "it lies clear of the slab", "bonded_on_the_clean_face": "O to 1 Al (×2); C to 4 Al and 1 Ru", "bonds_to_the_slab_Å": "none, and the nearest contact is 6.03 Å", "own_bonds_Å": {"O1–C2": 1.17, "C2–O3": 1.17}, "bader_charge_e": 0.0, "bader_charges_e": {"O1": -1.08, "C2": 2.17, "O3": -1.08}, "work_function_eV": {"the_layer_alone": 5.19, "with_it": 5.2}, "wavenumbers_cm-1": "13 27 30 48 55 637 639 1319 2343", "to_the_nearest_spectators_Å": ["C2–O(l) 3.07", "C2–O(l) 3.08", "O3–O(l) 3.56"], "structure_Å": "O1 0.00 0.00 5.84; C2 -0.97 0.65 5.84; O3 -1.95 1.30 5.84; O(l) -1.81 -0.59 3.16; O(l) -0.14 1.91 3.16; O(l) -4.29 1.07 3.17"}, "notes": ["CO2* is bound differently on the clean face (O to 1 Al (×2); C to 4 Al and 1 Ru), so the two faces' values are of unlike states."], "doubts": ["Some of these results are doubtful; see the notes after them."], "notes_on_the_results": {"doubts": ["In rev-vdW-DF2 1 of 6 starts of CO2* didn't stay as they were. The lowest of those bonded to a spectator, or changed or pushed off one, 0.09 eV above the given state."]}, "run_times": ["a search for a fragment's layers with the learned potential PET-MAD (132 atoms): 3,800 s on 16 vCPUs (AMD EPYC).", "anneals by molecular dynamics, and relaxations with a learned potential, and not DFT (108 atoms): 190 s on one shared H100.", "relaxations with a learned potential, and not DFT, 2 runs (108 to 111 atoms): 2 s each on one shared H100.", "rev-vdW-DF2 relaxation of a slab in our DFT code, 10 runs (108 to 111 atoms): 61 to 476 s each on 16 vCPUs (AMD EPYC, Intel Xeon).", "rev-vdW-DF2 single point on a slab in our DFT code, with a search for lower electronic states, 4 runs (108 to 111 atoms): 46 to 360 s each on 16 vCPUs (AMD EPYC, Intel Xeon).", "a search for a fragment's poses with the learned potential PET-MAD (87 atoms): 324 s on 16 vCPUs (AMD EPYC).", "a search for a fragment's poses among spectators with the learned potential PET-MAD (111 atoms): 440 s on 16 vCPUs (AMD EPYC).", "a search for spectators' places around a held fragment with the learned potential PET-MAD (111 atoms): 325 s on 16 vCPUs (Intel Xeon).", "r²SCAN+rVV10 single point on a slab in our DFT code, with a search for lower electronic states, 2 runs (108 to 111 atoms): 129 to 197 s each on 16 vCPUs (AMD EPYC, Intel Xeon).", "optB88-vdW single point on a slab in our DFT code, with a search for lower electronic states, 2 runs (108 to 111 atoms): 81 to 95 s each on 16 vCPUs (Intel Xeon).", "RPBE single point on a slab in our DFT code, with a search for lower electronic states, 2 runs (108 to 111 atoms): 40 to 59 s each on 16 vCPUs (AMD EPYC, Intel Xeon).", "rev-vdW-DF2 force constants of an adsorbate by finite differences in our DFT code (111 atoms): 831 s on 16 vCPUs (Intel Xeon)."]}